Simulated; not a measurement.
{"title": "First ligand exchange, on β-Si₃N₄(0001) with 6.0 NH₂ and 6.0 NH per nm²: SiH₂(NHtBu)₂ binds at N–H and loses H as H₂", "sort": "first ligand exchange", "process": "Steps of this sort occur in a precursor's half-cycle of atomic layer deposition. These molecules and this surface are one of many combinations that were calculated for comparison, and need not be a working process.", "equation": "N–H* + SiH₂(NHtBu)₂ → N–SiH(NHtBu)₂* + H₂", "notation": "A star marks what is bound to the surface. NHtBu is tert-butylamido.", "surface": "β-Si₃N₄(0001) with 6.0 NH₂ and 6.0 NH per nm²", "molecules": ["SiH₂(NHtBu)₂, bis(tert-butylamino)silane (BTBAS)", "H₂, hydrogen"], "series": [{"series": "on several surfaces: SiH₂(NHtBu)₂ binds at X–H and loses H as H₂", "what_changes": "the surface", "here": "β-Si₃N₄(0001) with 6.0 NH₂ and 6.0 NH per nm²"}, {"series": "on β-Si₃N₄(0001) with 6.0 NH₂ and 6.0 NH per nm²: a precursor of Si binds at N–H and loses H as H₂", "what_changes": "the rest of the precursor", "here": "SiH₂(NHtBu)₂"}, {"series": "on β-Si₃N₄(0001) with 6.0 NH₂ and 6.0 NH per nm²: SiH₂(NHtBu)₂ binds at N–H and loses L as HL", "what_changes": "which ligand L reacts", "here": "H"}], "method": {"slab": "The slab was cut from the bulk crystal, with five atomic planes. Its lowest layers are held at the bulk's places, and their cut bonds are capped with H. Its top was annealed with the learned potential PET-MAD-S 1.6, and r²SCAN+rVV10 then chose among several forms. The cell has r²SCAN+rVV10's own lattice constants. The crystal's own narrow channels run straight through the slab, to its held back. For this record DFT relaxed all but the 60 held atoms of the slab's 159 (Si₄₅N₆₉H₄₅), in a periodic cell of 13.16 by 13.16 Å at 120° (1.50 nm²) that is 27.5 Å high. Any DFT that went into making the slab beforehand, as for its lattice constants, was done in our DFT code, another plane-wave PAW code.", "dft": "Plane-wave PAW DFT in VASP 6.6.1, with a cutoff of 500 eV, the Γ point alone, Gaussian smearing of 0.01 eV and a dipole correction. Each gas is one molecule in a box, at the same cutoff. The PAW datasets are VASP's C_GW_new, H_GW, N_GW_new and Si, whose projectors are applied in real space on slabs. Structures were converged on r²SCAN+rVV10's own forces, to 0.03 eV/Å unless a doubt says otherwise, by our optimiser, in which a learned potential only chooses the next point, or for some of this step's minima by a preconditioned L-BFGS on DFT's forces alone. Each energy is then a single point from a fresh start, with its total moment held at a whole number. Where a closed shell on a slab had orbitals that polarise easily, or a narrow gap, a start with opposed moments was tried too, and a triplet if that won, if the gap was narrow or, in r²SCAN+rVV10, if one atom had filled and empty levels close together. A molecule with a small gap was tried at other total moments. Other methods began from r²SCAN+rVV10's moments, and on a slab kept an open shell's total. The lowest state is given, and that search can miss a lower one. The values in HSE06-D3(BJ), rev-vdW-DF2 and RPBE are such single points on r²SCAN+rVV10's structures, and not those methods' own minima or saddles. RPBE has no dispersion term, so can put a state that dispersion binds, as it does a large adsorbed molecule, far too high. Short launches in RPBE start each run, seed its spins, and print the charges of r²SCAN+rVV10's orbitals, which they then hold still. Their energies and forces, of which VASP can warn, aren't used.", "search": "Paths were searched with the potential PET-MAD (PET-MAD-S 1.6, learned from r²SCAN without spin), with D3(BJ) added. From 8 choices of reacting atoms it relaxed 259 poses with the bonds half made, tried to climb from 34 of them to saddles, and drove the bonds from 20 other starts, and found 38 paths, repeats included. The choices were of these sorts: at an NH₂ bonded to one Si, with that group's own hydrogen; at an NH bonded to two Si, with that group's own hydrogen; at an NH₂ bonded to one Si, whose proton is passed on by an NH bonded to two Si; at an NH bonded to two Si, whose proton is passed on by an NH₂ bonded to one Si. A second learned potential made 181 further searches for saddles and relaxed 200 poses of the adsorbed gas. The path that is given began as the second potential's proposal. 10 of the lowest paths were then tried in DFT. The record gives one that runs downhill from the gas if there is one, and otherwise the lowest, preferring those without side reactions. Each saddle has a negative curvature in DFT, and was followed down on both sides. A lower path, or another reaction altogether, may exist. Any barrier between the gas and the path's start wasn't searched for in DFT.", "clusters": "A value “on a cluster” is the slab's in HSE06-D3(BJ), plus the named method's less HSE06-D3(BJ)'s on C8H27N3Si2, which is cut from each structure around the reacting atoms, with H on its 3 cut bonds. A gas is its own cluster. Those runs are PySCF's, all-electron and scalar-relativistic (X2C), with density fitting and no counterpoise correction. The functionals are in x2c-TZVPPall with added diffuse functions, and the VV10 and rVV10 terms are evaluated on densities that were converged without them. Whatever the cluster leaves out, such as most of a molecule's binding by dispersion, stays the hybrid's. As a test of the cut, the change from r²SCAN+rVV10 to HSE06-D3(BJ) in the reaction energy differs by 0.10 eV between cluster and slab, or 9% of that value. In six other cases, ωB97M-V's values on a cluster lay a mean 0.07 eV (6%) from its values on the whole slab in our DFT code, mostly binding more, and 0.19 eV (25%) for one adsorption.", "zero_point_terms": "They are harmonic, from the vibrations of 11 atoms at and around the reacting bonds, with all the others held. Each is for r²SCAN+rVV10's own states, and needn't suit a method whose value is between others. None is given for a value whose free molecule isn't wholly among those atoms. DFT's are from central differences of 0.03 Å, which soften the turning of an X–H, so that a free H₂'s or HF's reads up to about 200i cm⁻¹. "}, "known_errors": ["This sort of step missed our check against measurements. Against 4 measured apparent activation energies, of silanes with silica's OH and of water with Al–CH₃, with zero-point terms added, r²SCAN+rVV10 was off by 0.27 eV on average (31% of their mean size), and too low in 2. On the same structures the error was 0.26 eV (30%) in HSE06-D3(BJ), 0.28 eV (33%) in rev-vdW-DF2, 0.48 eV (56%) in RPBE. Of 5 differences over 0.3 eV between those cases, r²SCAN+rVV10 had the right sign in 3, and was off by 0.45 eV (55%) on average. One reference was measured in supercritical CO₂, and one is our slope through two measured rates. No barrier of a metal precursor, or on a nitride, was checked. As a rough test of energies, one molecule's ligand exchanges in r²SCAN+rVV10 released this share of a whole cycle's measured heat, which includes the film's condensation: 72% for Al₂O₃. These checks, and any counts of repeated searches, are from calculations in our DFT code, another code. On our DFT code's structures for 81 cases, VASP's barriers and energies differed from that code's by a mean 0.016 eV in r²SCAN+rVV10 (1.4% of their mean size), by 0.009 eV or less in HSE06-D3(BJ) and RPBE (under 1%), and by 0.031 eV in rev-vdW-DF2 (3%). In the 38 quickest of 64 cases that were repeated whole, r²SCAN+rVV10's values differed by a median 0.013 eV (1%). But three of those searches ended with another path or site, and had values up to fourfold, or 1.5 eV, apart.", "In 97 random steps of this kind, searched with one potential, a second search with twice the tries found a path more than 0.1 eV lower, or one with no barrier, in 16, where barriers averaged 0.9 eV. Three slower ones hadn't ended, and neither search can find a mechanism that wasn't among its routes.", "In our DFT code, a finer k-mesh moved barriers and reaction energies by under 0.01 eV on average (under 1%), and by 0.17 eV at most.", "Energies are electronic ones, extrapolated to no smearing, with no zero-point, thermal or entropy terms and no spin–orbit coupling. They hold for this slab and coverage, and the slab's size wasn't varied for this case."], "doubts": ["Some of these results are doubtful; see the notes after them."], "reacting_bonds": {"site_and_mechanism": "at an NH₂ bonded to one Si, with that group's own hydrogen", "bonds_to_form": ["H137–H162", "Si160–N134"], "bonds_to_break": ["N134–H137", "Si160–H162"]}, "outcome": "One saddle was found on the path.", "values": [{"quantity": "barrier", "definition": "The energy of the saddle less that of the adsorbed complex. The path itself starts 0.55 eV above the latter, and no barrier between those two was calculated.", "eV": {"r²SCAN+rVV10": 1.47, "HSE06-D3(BJ)": 1.44, "rev-vdW-DF2": 1.43, "RPBE": 1.67, "ωB97M-V on a cluster": null}, "agreement": "The slab's 3 methods with dispersion span 0.04 eV, or 3% of r²SCAN+rVV10's value.", "zero_point_term_to_add_eV": {"r²SCAN+rVV10": -0.12}}, {"quantity": "saddle's energy from the gas", "definition": "The energy of the saddle less that of the reactants apart. It's negative where the saddle lies below the gas's level.", "eV": {"r²SCAN+rVV10": 0.72, "HSE06-D3(BJ)": 0.64, "rev-vdW-DF2": 0.78, "RPBE": 2.1, "ωB97M-V on a cluster": 0.8}, "agreement": "The slab's 3 methods with dispersion agree on the sign, and span 0.14 eV, or 19% of r²SCAN+rVV10's value. RPBE, without dispersion, has the same sign as r²SCAN+rVV10."}, {"quantity": "reverse barrier", "definition": "The energy of the saddle less that of the path's end.", "eV": {"r²SCAN+rVV10": 1.91, "HSE06-D3(BJ)": 1.87, "rev-vdW-DF2": 1.87, "RPBE": 1.79, "ωB97M-V on a cluster": 2.06}, "agreement": "The slab's 3 methods with dispersion span 0.04 eV, or 2% of r²SCAN+rVV10's value.", "zero_point_term_to_add_eV": {"r²SCAN+rVV10": 0.05}}, {"quantity": "largest rise", "definition": "Each method's own largest rise from one state to a later one, between the reactants and the products, among the states that it calculated. In r²SCAN+rVV10 it's from the adsorbed complex to the saddle.", "eV": {"r²SCAN+rVV10": 1.47, "HSE06-D3(BJ)": 1.44, "rev-vdW-DF2": 1.43, "RPBE": 2.1, "ωB97M-V on a cluster": null}, "agreement": "The slab's 3 methods with dispersion span 0.04 eV, or 3% of r²SCAN+rVV10's value.", "zero_point_term_to_add_eV": {"r²SCAN+rVV10": -0.12}}, {"quantity": "adsorption energy", "definition": "The energy of the adsorbed complex less that of the reactants apart. It's negative where the gas binds, before it reacts. Places near the reacting sites were searched, and DFT also began from the lowest pose of a separate search over the whole face.", "eV": {"r²SCAN+rVV10": -0.75, "HSE06-D3(BJ)": -0.8, "rev-vdW-DF2": -0.65, "RPBE": 0.43, "ωB97M-V on a cluster": null}, "agreement": "The slab's 3 methods with dispersion agree on the sign, and span 0.15 eV, or 20% of r²SCAN+rVV10's value. RPBE, without dispersion, has the opposite sign to r²SCAN+rVV10."}, {"quantity": "reaction energy", "definition": "The energy of the products apart less that of the reactants apart. It's negative where the step releases energy. The surface after was relaxed from this path's end, and may not be in its lowest form.", "eV": {"r²SCAN+rVV10": -1.11, "HSE06-D3(BJ)": -1.14, "rev-vdW-DF2": -1.02, "RPBE": 0.28, "ωB97M-V on a cluster": -1.18}, "agreement": "The slab's 3 methods with dispersion agree on the sign, and span 0.12 eV, or 11% of r²SCAN+rVV10's value. RPBE, without dispersion, has the opposite sign to r²SCAN+rVV10."}, {"quantity": "reaction energy before anything leaves", "definition": "The energy of the path's end less that of the reactants apart.", "eV": {"r²SCAN+rVV10": -1.18, "HSE06-D3(BJ)": -1.23, "rev-vdW-DF2": -1.09, "RPBE": 0.31, "ωB97M-V on a cluster": -1.26}, "agreement": "The slab's 3 methods with dispersion agree on the sign, and span 0.14 eV, or 12% of r²SCAN+rVV10's value. RPBE, without dispersion, has the opposite sign to r²SCAN+rVV10."}, {"quantity": "desorption energy of what leaves", "definition": "The energy of the products apart less that of the path's end. It includes the surface's relaxation afterwards, and no barrier to it was searched for.", "eV": {"r²SCAN+rVV10": 0.07, "HSE06-D3(BJ)": 0.09, "rev-vdW-DF2": 0.08, "RPBE": -0.03, "ωB97M-V on a cluster": 0.09}, "agreement": "The slab's 3 methods with dispersion agree on the sign, and span 0.02 eV.", "zero_point_term_to_add_eV": {"r²SCAN+rVV10": -0.05}}], "rate_constants": {"about": "log₁₀ of rates in s⁻¹ over one saddle at one site, by harmonic transition-state theory. Each takes its method's energies, and r²SCAN+rVV10's quantum vibrations of the atoms that the zero-point terms cover, with those under 50 cm⁻¹ raised to that. The spread is that of the methods with dispersion. It isn't the whole error, since tunnelling, other paths, anharmonic motion and the other atoms' entropy are left out. None is given where a barrier is too low for the theory, or from a molecule that the method binds by under 3kT. They haven't been checked against measurements, and aren't rates of growth or etching.", "tables": [{"of": "From the adsorbed complex over the saddle. The molecule can desorb instead, so this doesn't rank gases by how readily they react.", "rates": [{"celsius": 100, "log10_per_second": {"r²SCAN+rVV10": -5.9, "HSE06-D3(BJ)": -5.5, "rev-vdW-DF2": -5.3, "RPBE": null}, "spread_in_decades": 0.6}, {"celsius": 200, "log10_per_second": {"r²SCAN+rVV10": -2.0, "HSE06-D3(BJ)": -1.8, "rev-vdW-DF2": -1.6, "RPBE": null}, "spread_in_decades": 0.4}, {"celsius": 300, "log10_per_second": {"r²SCAN+rVV10": 0.5, "HSE06-D3(BJ)": 0.7, "rev-vdW-DF2": 0.8, "RPBE": null}, "spread_in_decades": 0.3}, {"celsius": 400, "log10_per_second": {"r²SCAN+rVV10": 2.2, "HSE06-D3(BJ)": 2.4, "rev-vdW-DF2": 2.5, "RPBE": null}, "spread_in_decades": 0.3}]}]}, "notes": ["A separate search over sites and conformers found no product of this equation alone that lies more than 0.05 eV below this path's.", "ωB97M-V on a cluster gave no energy for the adsorbed complex. That calculation wasn't run.", "HSE06-D3(BJ)'s exact exchange is on VASP's coarser grid (PRECFOCK = Fast). "], "states": {"about": "All of these are r²SCAN+rVV10's, unless a key names another method. An atom's number is its place in the cell, and a bonded neighbour is any atom within about 1.3 times the sum of the covalent radii, which at a saddle can be a mere contact. Energies count from the surface before the step, with any arriving gas far away. An imaginary wavenumber is from DFT's curvature along a direction that the optimiser's model gave, so its size is roughly a lower limit. Stiff vibrations are the harmonic ones above 1300 cm⁻¹, of the atoms around the reacting bonds alone. A slab's gap and edges are those of the whole thin slab at its k-points, surface states and underside included, so they aren't the material's own. Where a molecule has no bound empty level, its LUMO is a state of its box. The dipole is the whole cell's, and is positive where its positive end is on top. Bader's charges are from VASP's smooth valence density, in basins that critic2 found, and in tests lay up to 0.23 e from those of our DFT code (about 6% of Si's, and 10% of H's). ", "in_order": [{"state": "the surface before the step", "is": "a minimum", "lengths_Å": {"N134–H137": 1.01}, "stiff_vibrations_per_cm": [1526, 3502, 3602], "bonded_neighbours_Å": {"N134": "H140 1.01, H137 1.01, Si86 1.73", "H137": "N134 1.01"}, "bader_charges_e": {"N134": -1.65, "H137": 0.41}, "gap_eV": {"r²SCAN+rVV10": 3.7, "HSE06-D3(BJ)": 4.14}, "band_edges_from_the_vacuum_eV": {"r²SCAN+rVV10": {"highest_filled": -4.24, "lowest_empty": -0.54}, "HSE06-D3(BJ)": {"highest_filled": -4.87, "lowest_empty": -0.73}}, "dipole_e_Å": 0.75}, {"state": "the arriving gas", "is": "a molecule of SiC₈H₂₂N₂", "lengths_Å": {"Si160–H162": 1.49}, "stiff_vibrations_per_cm": [1340, 1345, 2179, 2208, 3523, 3541], "bonded_neighbours_Å": {"Si160": "H161 1.48, H162 1.49, N167 1.71, N182 1.72", "H162": "Si160 1.49"}, "bader_charges_e": {"Si160": 2.87, "H162": -0.67}, "homo_lumo_gap_eV": {"r²SCAN+rVV10": 5.12, "HSE06-D3(BJ)": 5.51}}, {"state": "the adsorbed complex", "is": "a minimum off the path, the lowest that was found with the gas whole, which may lie at another site", "energy_eV": -0.75, "lengths_Å": {"Si160–H162": 1.49, "H192–N134": 2.22, "H161–H137": 2.0}, "bonded_neighbours_Å": {"N134": "H137 1.01, H140 1.01, Si86 1.72", "H137": "N134 1.01", "Si160": "H162 1.49, H161 1.49, N182 1.71, N167 1.71", "H161": "Si160 1.49", "H162": "Si160 1.49", "H192": "N182 1.02"}, "bader_charges_e": {"N134": -1.68, "H137": 0.43, "Si160": 2.88, "H161": -0.68, "H162": -0.68, "H192": 0.47, "sum over the atoms from the gas": 0.0}, "gap_eV": {"r²SCAN+rVV10": 3.75, "HSE06-D3(BJ)": 4.19}, "dipole_e_Å": 0.54}, {"state": "the path's start", "is": "a minimum", "energy_eV": -0.2, "lengths_Å": {"H137–H162": 2.26, "Si160–N134": 2.02, "N134–H137": 1.02, "Si160–H162": 1.54}}, {"state": "the saddle", "is": "a saddle", "energy_eV": 0.72, "lengths_Å": {"H137–H162": 1.1, "Si160–N134": 1.84, "N134–H137": 1.25, "Si160–H162": 1.91}, "angles_deg": {"N134–H137–H162": 144, "Si160–H162–H137": 70, "H137–N134–Si160": 71, "H162–Si160–N134": 73}, "imaginary_wavenumber_per_cm": 1247, "bonded_neighbours_Å": {"N134": "H140 1.03, H137 1.25, Si86 1.76, Si160 1.84", "H137": "N134 1.25, Si160 1.86", "Si160": "H161 1.50, H137 1.86, N182 1.72, N167 1.74, N134 1.84", "H162": "none"}, "bader_charges_e": {"N134": -1.89, "H137": 0.35, "Si160": 2.98, "H162": -0.52}, "gap_eV": {"r²SCAN+rVV10": 3.83, "HSE06-D3(BJ)": 4.29}, "dipole_e_Å": 0.49}, {"state": "the path's end", "is": "a minimum", "energy_eV": -1.18, "lengths_Å": {"H137–H162": 0.75, "Si160–N134": 1.73, "N134–H137": 5.11, "Si160–H162": 5.36}, "stiff_vibrations_per_cm": [1352, 1385, 2153, 3361, 3418, 3522, 4308], "bonded_neighbours_Å": {"N134": "H140 1.02, Si160 1.73, Si86 1.73", "H137": "H162 0.75", "Si160": "H161 1.49, N167 1.72, N182 1.72, N134 1.73", "H162": "H137 0.75"}, "bader_charges_e": {"N134": -2.03, "H137": 0.01, "Si160": 2.99, "H162": -0.01}, "gap_eV": {"r²SCAN+rVV10": 3.81, "HSE06-D3(BJ)": 4.25}, "dipole_e_Å": 0.56}, {"state": "the surface after the step", "is": "a minimum", "lengths_Å": {"Si160–N134": 1.73}, "stiff_vibrations_per_cm": [1352, 1389, 2152, 3365, 3409, 3520], "bonded_neighbours_Å": {"N134": "H140 1.02, Si160 1.73, Si86 1.73", "Si160": "H161 1.49, N167 1.72, N182 1.72, N134 1.73"}, "bader_charges_e": {"N134": -2.03, "Si160": 2.99}, "gap_eV": {"r²SCAN+rVV10": 3.74, "HSE06-D3(BJ)": 4.19}, "band_edges_from_the_vacuum_eV": {"r²SCAN+rVV10": {"highest_filled": -4.45, "lowest_empty": -0.71}, "HSE06-D3(BJ)": {"highest_filled": -5.07, "lowest_empty": -0.88}}, "dipole_e_Å": 0.58}, {"state": "the leaving gas", "is": "a molecule of H₂", "lengths_Å": {"H137–H162": 0.74}, "stiff_vibrations_per_cm": [4380], "bonded_neighbours_Å": {"H137": "H162 0.74", "H162": "H137 0.74"}, "bader_charges_e": {"H137": 0.0, "H162": 0.0}, "homo_lumo_gap_eV": {"r²SCAN+rVV10": 10.87, "HSE06-D3(BJ)": 11.46}}]}, "structures": {"about": "Positions in Å of the reacting groups and the atoms that hold them, with the vacuum along +z. The slab is periodic in its plane, so two bonded atoms may be printed a cell apart. The minima and saddles are r²SCAN+rVV10's.", "the path's start": "Si86 1.53 9.84 12.97; N134 1.96 8.92 14.44; H137 2.97 8.77 14.45; H140 1.55 7.99 14.35; Si160 1.60 9.50 16.34; H161 0.20 8.94 16.10; H162 2.97 10.18 16.21; C163 -0.30 12.83 18.01; C164 -0.24 11.32 17.78; C165 -1.51 10.88 17.05; C166 -0.16 10.61 19.14; N167 0.97 11.03 16.98; H168 -1.15 13.09 18.64; H169 0.61 13.18 18.51; H170 -0.39 13.37 17.06; H171 -1.57 9.79 16.98; H172 -2.39 11.23 17.61; H173 -1.55 11.29 16.04; H174 -1.03 10.82 19.76; H175 0.74 10.92 19.68; H176 -0.09 9.52 18.99; H177 1.73 11.63 17.28; C178 4.53 7.82 16.85; C179 3.39 7.77 17.88; C180 3.70 8.72 19.04; C181 3.28 6.34 18.42; N182 2.11 8.10 17.24; H183 4.32 7.15 16.01; H184 4.65 8.83 16.47; H185 5.47 7.51 17.31; H186 3.77 9.75 18.67; H187 2.91 8.69 19.79; H188 4.65 8.47 19.52; H189 3.05 5.65 17.60; H190 2.48 6.27 19.17; H191 4.22 6.02 18.88; H192 1.36 7.51 17.56", "the saddle": "Si86 1.51 9.83 13.01; N134 1.96 8.94 14.46; H137 2.93 9.41 15.10; H140 1.98 7.94 14.24; Si160 1.48 9.13 16.23; H161 0.10 8.54 16.19; H162 3.23 9.86 16.05; C163 0.17 12.60 18.02; C164 0.01 11.11 17.71; C165 -1.36 10.88 17.07; C166 0.10 10.32 19.01; N167 1.10 10.74 16.77; H168 -0.60 12.92 18.73; H169 1.14 12.80 18.47; H170 0.08 13.21 17.12; H171 -1.54 9.81 16.91; H172 -2.15 11.26 17.72; H173 -1.44 11.38 16.10; H174 -0.70 10.60 19.71; H175 1.06 10.50 19.50; H176 0.02 9.24 18.82; H177 1.93 11.28 16.98; C178 4.64 7.54 16.91; C179 3.45 7.66 17.88; C180 3.71 8.81 18.86; C181 3.32 6.35 18.66; N182 2.19 7.86 17.15; H183 4.45 6.77 16.17; H184 4.81 8.48 16.39; H185 5.55 7.28 17.46; H186 3.77 9.76 18.32; H187 2.89 8.88 19.59; H188 4.65 8.66 19.40; H189 3.15 5.52 17.98; H190 2.48 6.41 19.36; H191 4.23 6.15 19.23; H192 1.49 7.18 17.43", "the path's end": "Si86 1.53 9.82 13.04; N134 1.97 8.99 14.49; H137 6.01 11.35 16.54; H140 1.88 7.98 14.33; Si160 1.51 9.40 16.10; H161 0.03 9.50 16.28; H162 6.49 11.13 17.08; C163 2.46 13.21 17.30; C164 2.05 11.77 17.63; C165 0.60 11.76 18.12; C166 2.95 11.24 18.75; N167 2.17 10.96 16.41; H168 2.32 13.86 18.17; H169 3.52 13.24 17.03; H170 1.87 13.61 16.47; H171 0.28 10.75 18.40; H172 0.50 12.40 19.00; H173 -0.09 12.13 17.35; H174 2.92 11.90 19.63; H175 3.98 11.17 18.41; H176 2.61 10.25 19.06; H177 3.00 11.19 15.88; C178 4.21 7.77 16.66; C179 3.03 7.32 17.53; C180 3.40 7.48 19.01; C181 2.72 5.85 17.26; N182 1.85 8.12 17.20; H183 4.03 7.58 15.60; H184 4.40 8.84 16.79; H185 5.12 7.23 16.95; H186 3.73 8.50 19.22; H187 2.53 7.27 19.64; H188 4.20 6.80 19.29; H189 2.44 5.72 16.21; H190 1.89 5.51 17.89; H191 3.58 5.21 17.48; H192 1.03 7.80 17.71"}, "notes_on_the_results": {"doubts": ["The path's start lies 0.55 eV above the adsorbed complex. No path up to it was converged, so a higher saddle may lie there. Or a much easier way may start from that complex."]}, "run_times": ["search for the step's paths with the learned potential PET-MAD and D3(BJ) (192 atoms): 10,279 s on 16 vCPUs (AMD EPYC).", "first guesses at the step's saddles with the learned potential PET-MAD and D3(BJ) (192 atoms): 790 s on 16 vCPUs (AMD EPYC).", "searches for saddles and their ends with a learned potential, and not DFT, 3 runs (192 atoms): 26 to 186 s each on one shared H100.", "relaxations with a learned potential, and not DFT, 2 runs (190 to 192 atoms): 41 to 55 s each on one shared H100.", "checks of the proposed structures with the learned potential PET-MAD and D3(BJ), 2 runs (192 atoms): 60 to 802 s each on 8 vCPUs (AMD EPYC, Intel Xeon).", "search for the lowest product with the learned potential PET-MAD and D3(BJ) (192 atoms): 1,096 s on 16 vCPUs (AMD EPYC).", "single points of a molecule or a capped cluster in HSE06-D3(BJ), ωB97M-V, r²SCAN+rVV10, in a triple-zeta basis, in PySCF, 2 runs (2 to 7 atoms): 6 to 25 s each on 8 vCPUs (AMD EPYC).", "single points of a molecule or a capped cluster in HSE06-D3(BJ), ωB97M-V, r²SCAN+rVV10, in a triple-zeta basis, in PySCF, 4 runs (33 to 40 atoms): 200 to 442 s each on 16 vCPUs (AMD EPYC, Intel Xeon)."]}